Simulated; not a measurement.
{"formula": "Ba3Sb2O8", "space_group": "R-3m", "property": "relaxed structure and formation energy", "method": {"name": "r²SCAN", "program": "dft", "known_error": "On oxides and halides in our tests, it missed measured formation enthalpies by 0.07 eV per atom and volumes by 1% on average. Its competing phases and elements may have used any of our builds. Put on one zero, their energies agreed within 0.13 meV per atom in nine of ten, but about one magnetic run in fifty ended in another state."}, "notes": ["A learned potential took the relaxation's first steps, and DFT finished it. No distortion of lower symmetry was looked for, except any that an order of spins or orbitals brings, so the crystal may be unstable against one.", "The values with spin–orbit coupling rest on a further run, with no atom moved. All the others leave it out.", "The hull is built from a list of measured and predicted phases of these elements, in the same method. Most of those were relaxed by a learned potential and then loosely by DFT, which in a few left the potential's cell as it was.", "A label such as Ba1 counts that element's sites, in the structure's order.", "The formation energy is relative to bcc Ba, rhombohedral Sb and O₂ molecules.", "Our list of phases has no other structure of this formula, so none was compared.", "The gap in r²SCAN is typically 20 to 30% too narrow, by our tests."], "structure": {"cell": {"a": 6.07, "c": 21.451}, "sites": [["Ba", "3a", 0, 0, 0], ["Ba", "6c", 0, 0, 0.2004], ["Sb", "6c", 0, 0, 0.4059], ["O", "6c", 0, 0, 0.3186], ["O", "18h", 0.1646, 0.8354, 0.1017]], "relaxed_in": "r²SCAN", "before_relaxation": {"source": "a calculated one, made by putting other elements into a structure from the Materials Project or the Crystallography Open Database and relaxing it with the learned potential PET-OMat", "space_group": "R-3m", "cell": {"a": 6.168, "c": 21.71}, "sites": [["Ba", "3a", 0, 0, 0], ["Ba", "6c", 0, 0, 0.2009], ["Sb", "6c", 0, 0, 0.4061], ["O", "6c", 0, 0, 0.3188], ["O", "18h", 0.1645, 0.8355, 0.1017]]}}, "values": {"formation_energy_eV_per_atom": -2.331, "energy_above_hull_meV_per_atom": 60, "cohesive_energy_eV_per_atom": 4.94, "band_gap_eV": 3.63, "gap_is_direct": true, "least_direct_gap_eV": 3.63, "density_g_per_cm3": 5.7, "volume_Å3_per_atom": 17.55, "magnetic_order": "none", "formation_energy_with_spin_orbit_eV_per_atom": -2.326, "band_gap_with_spin_orbit_eV": 3.62, "least_direct_gap_with_spin_orbit_eV": 3.62, "dimensions_of_bonding": 3, "is_polar": false, "nearest_neighbours_Å": {"Sb–O": 1.87, "Ba–O": 2.54}, "neighbours": {"Ba1": "12 O (6 at 2.78 and 6 at 3.52 Å) [distorted BaO₁₂ icosahedron]", "Ba2": "10 O (1 at 2.54, 3 at 2.73 and 6 at 3.11 Å)", "Sb": "4 O (1 at 1.87 and 3 at 1.88 Å) [SbO₄ tetrahedron]", "O1": "1 Sb at 1.87 Å and 4 Ba (1 at 2.54 and 3 at 3.52 Å)", "O2": "1 Sb at 1.88 Å and 4 Ba (1 at 2.73, 1 at 2.78 and 2 at 3.11 Å)"}, "shortest_distances_of_other_pairs_Å": {"Ba–Sb": 3.74, "Ba–Ba": 3.79}, "lowest_mixture_of_other_formulas": [{"formula": "Ba4Sb2O9", "space_group": "P6_3/m", "share_of_atoms": 0.769, "formation_energy_eV_per_atom": -2.485, "structure_is_by_analogy": true}, {"formula": "BaSb2O6", "space_group": "P-31m", "share_of_atoms": 0.231, "formation_energy_eV_per_atom": -2.075, "structure_is_from": "the Materials Project"}], "energy_above_that_mixture_meV_per_atom": 60}, "notes_on_the_results": {"notes": ["Through its 12 O, Ba1 shares faces with 8 Ba, and edges with 6 Ba and 6 Sb. Through its 10 O, Ba2 shares faces with 7 Ba, edges with 3 Sb, and corners with 6 Ba and 4 Sb. Through its 4 O, Sb shares edges with 6 Ba, and corners with 4 Ba.", "The relaxed crystal is itself among the listed phases, one built by analogy with a form of Ba₃As₂O₈.", "No moments survive from a start with parallel spins.", "The band gap is direct, at Γ."]}, "run_times": {"relaxation_and_ground_state": ["The learned potential PET-MAD, first guess at the structure, which DFT may not use (13 atoms): 12 s on 4 vCPUs (AMD EPYC).", "r²SCAN single point, 3 runs (13 atoms): from 4 s (50 k-points, spin-polarised) to 26 s (196 k-points) on 4 vCPUs, summing to 39 s.", "r²SCAN relaxation (13 atoms, 50 k-points, 5 steps): 11 s on 4 vCPUs (AMD EPYC).", "r²SCAN single point with band energies, 2 runs (13 atoms, 50 k-points): 3 s (bands at 3 k-points) and 14 s (bands at 48 k-points) on 4 vCPUs.", "r²SCAN+SOC single point with band energies (13 atoms, 36 k-points, bands at 7 k-points): 29 s on 4 vCPUs (Intel Xeon Platinum 8259CL).", "Together these used 7.2 vCPU-minutes."]}}